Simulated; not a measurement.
{"formula": "Co2Pd", "space_group": "I4/mmm", "property": "band gap", "method": {"name": "HSE06, without phonons or spin–orbit coupling", "program": "dft", "known_error": "In our tests HSE06 closed several narrow gaps, of up to 0.3 eV, and an optical one of 0.75 eV. A zero can also be false where the real crystal has a lower symmetry."}, "notes": ["The remaining notes are on the crystal's structure and ground state.", "r²SCAN puts the magnetic metals Cr, Fe and Co too low in energy beside many of their compounds, so one that has been made can seem unstable, most of all where that element is among its competing phases.", "r²SCAN can give a metal moments that are too large, or that the real one lacks, and can choose the wrong order."], "caution": "The crystal's structure or ground state is in some doubt; see the notes after the results.", "structure": {"cell": {"a": 2.617, "c": 10.802}, "sites": [["Co", "4e", 0, 0, 0.324], ["Pd", "2a", 0, 0, 0]], "relaxed_in": "r²SCAN", "starting_structure": "a calculated one from the Alexandria database"}, "values": {"band_gap_eV": 0.0}, "ground_state": {"method": "r²SCAN", "program": "dft", "energy_above_hull_meV_per_atom": 64, "band_gap_eV": 0.0, "magnetic_order": "ferromagnetic"}, "notes_on_the_results": {"notes": ["Neither spin has a gap at the Fermi level in HSE06.", "The remaining notes are on the crystal's structure and ground state.", "Learned potentials relaxed some other structures of this formula and put them higher, and DFT didn't calculate them, so one may still be lower."]}, "run_times": {"this_property": ["HSE06 single point with band energies (3 atoms, 512 k-points, bands at 8 k-points, spin-polarised): 1.8 h on 16 vCPUs (AMD EPYC).", "HSE06 single point (3 atoms, 512 k-points, spin-polarised): 50 min on 16 vCPUs (AMD EPYC).", "Together these used 43 vCPU-hours."]}}